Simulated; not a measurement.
{"formula": "Ag2ZnF8", "space_group": "P4/mcc", "property": "band gap", "method": {"name": "HSE06, without phonons or spin–orbit coupling, but for the values that name the coupling", "program": "dft", "known_error": "In our one test on a compound with trivalent Cu, Ag or Au, the mixed-valent AgO, HSE06's gap was a few tenths of an eV narrower than the measured one, though it often overstates other metals' gaps between d levels."}, "notes": ["If this gap lies between the filled and the empty d levels of Ag, excitations within that shell can absorb light far below it."], "structure": {"cell": {"a": 5.458, "c": 9.87}, "sites": [["Zn", "2a", 0, 0, 0.25], ["Ag", "4e", 0, 0.5, 0], ["F", "16n", 0.1559, 0.2953, 0.1341]], "relaxed_in": "r²SCAN", "starting_structure": "a guess, made by putting other elements into a known structure and scaling its cell"}, "values": {"band_gap_eV": 3.05, "gap_type": "indirect, but nearly direct", "valence_top_at": "Γ", "conduction_bottom_at": "M", "least_direct_gap_eV": 3.08, "least_direct_gap_at": "M", "band_gap_with_spin_orbit_eV": 3.03}, "ground_state": {"method": "r²SCAN", "program": "dft", "energy_above_hull_meV_per_atom": 28, "band_gap_eV": 1.52, "magnetic_order": "none"}, "notes_on_the_results": {"notes": ["The gap with spin–orbit coupling is HSE06's, less the 0.02 eV that the coupling takes from the gap in r²SCAN on this structure.", "In hindsight, the test on AgO probably shows no error of HSE06's.", "The remaining notes are on the crystal's structure and ground state.", "The crystal lies 28 meV per atom above another structure of this formula, one built by analogy with a form of ZnAu₂F₈, in space group P2_1/c."]}, "run_times": {"this_property": ["HSE06 single point with band energies (22 atoms, 75 k-points, bands at 5 k-points): 38 s on 16 vCPUs (AMD EPYC).", "r²SCAN+SOC single point with band energies (22 atoms, 36 k-points, with a search for the band edges over many further k-points): 14 s on 16 vCPUs (AMD EPYC).", "Together these used 14 vCPU-minutes.", "Of these, the runs added for a study of the band edges with spin–orbit coupling (methods run: r²SCAN+SOC) used 3.7 vCPU-minutes.", "A calculation may also rest on runs that weren't added for it."]}}